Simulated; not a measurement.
{"formula": "Ga5P3Se3", "space_group": "Pmm2", "property": "shifts of the vibrations at Γ with pressure", "method": {"name": "harmonic modes at Γ, from force constants by perturbation theory in r²SCAN, in cells with 2% less and more volume, with the shape and atoms relaxed", "program": "The DFT code, with our own scripts for the modes and their slopes", "known_error": "In our tests on 14 insulators without moments, half of 62 measured slopes, all under 10 cm⁻¹ per GPa, were met within 0.4, and nine in ten within 1.1."}, "notes": ["A Grüneisen parameter is −d ln ν/d ln V, and a slope is that times the frequency over the bulk modulus, both at zero pressure and 0 K.", "Under 50 cm⁻¹ neither a Grüneisen parameter nor a slope counts as a value, since a small error in the forces can change them much.", "In our tests, two codes' Grüneisen parameters differed by up to 0.15 for lines above 170 cm⁻¹, and mostly by up to 0.4 for those from 90 to 150, and none under 90 was compared. For a line near 90 cm⁻¹ that pressure softens fast, they were −5.9 and −4.4.", "Polar modes are taken at their transverse frequencies."], "values": {"highest_mode_slope_cm-1_per_GPa": 6.9, "highest_mode_gruneisen_parameter": 1.06, "least_gruneisen_parameter_of_modes_from_50_cm-1": -0.4, "modes": [{"frequency_cm-1": 50, "symmetry": "B1", "allowed_in": "Raman and infrared", "gruneisen_parameter": null, "slope_cm-1_per_GPa": null, "kinetic_energy_and_motion": "Se 89%"}, {"frequency_cm-1": 53, "symmetry": "A2", "allowed_in": "Raman", "gruneisen_parameter": 0.1, "slope_cm-1_per_GPa": 0.1, "kinetic_energy_and_motion": "Ga 54%, Se 40%"}, {"frequency_cm-1": 69, "symmetry": "B2", "allowed_in": "Raman and infrared", "gruneisen_parameter": 1.0, "slope_cm-1_per_GPa": 1.2, "kinetic_energy_and_motion": "Se 49%, Ga 46%"}, {"frequency_cm-1": 77, "symmetry": "B1", "allowed_in": "Raman and infrared", "gruneisen_parameter": 0.0, "slope_cm-1_per_GPa": 0.0, "kinetic_energy_and_motion": "Ga 66%, Se 21%"}, {"frequency_cm-1": 95, "symmetry": "B2", "allowed_in": "Raman and infrared", "gruneisen_parameter": -0.3, "slope_cm-1_per_GPa": -0.4, "kinetic_energy_and_motion": "Ga 62%, Se 31%"}, {"frequency_cm-1": 98, "symmetry": "A1", "allowed_in": "Raman and infrared", "gruneisen_parameter": 0.5, "slope_cm-1_per_GPa": 0.9, "kinetic_energy_and_motion": "Ga 55%, Se 33%"}, {"frequency_cm-1": 99, "symmetry": "A2", "allowed_in": "Raman", "gruneisen_parameter": -0.2, "slope_cm-1_per_GPa": -0.4, "kinetic_energy_and_motion": "Ga 76%, P 17%"}, {"frequency_cm-1": 107, "symmetry": "B1", "allowed_in": "Raman and infrared", "gruneisen_parameter": -0.4, "slope_cm-1_per_GPa": -0.8, "kinetic_energy_and_motion": "Ga 80%, P 19%"}, {"frequency_cm-1": 108, "symmetry": "A1", "allowed_in": "Raman and infrared", "gruneisen_parameter": 1.2, "slope_cm-1_per_GPa": 2.2, "kinetic_energy_and_motion": "Se 66%, Ga 31%"}, {"frequency_cm-1": 136, "symmetry": "A1", "allowed_in": "Raman and infrared", "gruneisen_parameter": 0.4, "slope_cm-1_per_GPa": 1.0, "kinetic_energy_and_motion": "Ga 64%, Se 31%"}, {"frequency_cm-1": 136, "symmetry": "B2", "allowed_in": "Raman and infrared", "gruneisen_parameter": 0.3, "slope_cm-1_per_GPa": 0.7, "kinetic_energy_and_motion": "Ga 77%"}, {"frequency_cm-1": 149, "symmetry": "B2", "allowed_in": "Raman and infrared", "gruneisen_parameter": 0.9, "slope_cm-1_per_GPa": 2.2, "kinetic_energy_and_motion": "Ga 46%, Se 43%"}, {"frequency_cm-1": 190, "symmetry": "A1", "allowed_in": "Raman and infrared", "gruneisen_parameter": 1.01, "slope_cm-1_per_GPa": 3.2, "kinetic_energy_and_motion": "Se 45%, Ga 43%"}, {"frequency_cm-1": 203, "symmetry": "B1", "allowed_in": "Raman and infrared", "gruneisen_parameter": 1.18, "slope_cm-1_per_GPa": 4.0, "kinetic_energy_and_motion": "Se 54%, Ga 45%; stretches Ga–Se"}, {"frequency_cm-1": 204, "symmetry": "A2", "allowed_in": "Raman", "gruneisen_parameter": 1.13, "slope_cm-1_per_GPa": 3.9, "kinetic_energy_and_motion": "Se 53%, Ga 47%; stretches Ga–Se"}, {"frequency_cm-1": 218, "symmetry": "B2", "allowed_in": "Raman and infrared", "gruneisen_parameter": 0.88, "slope_cm-1_per_GPa": 3.2, "kinetic_energy_and_motion": "Ga 57%, Se 39%; stretches Ga–Se"}, {"frequency_cm-1": 233, "symmetry": "B2", "allowed_in": "Raman and infrared", "gruneisen_parameter": 0.87, "slope_cm-1_per_GPa": 3.4, "kinetic_energy_and_motion": "Ga 54%, Se 45%; stretches Ga–Se"}, {"frequency_cm-1": 237, "symmetry": "A1", "allowed_in": "Raman and infrared", "gruneisen_parameter": 0.93, "slope_cm-1_per_GPa": 3.7, "kinetic_energy_and_motion": "Ga 84%, Se 16%"}, {"frequency_cm-1": 245, "symmetry": "A1", "allowed_in": "Raman and infrared", "gruneisen_parameter": 0.89, "slope_cm-1_per_GPa": 3.7, "kinetic_energy_and_motion": "Ga 54%, Se 43%; stretches Ga–Se"}, {"frequency_cm-1": 279, "symmetry": "A1", "allowed_in": "Raman and infrared", "gruneisen_parameter": 0.84, "slope_cm-1_per_GPa": 3.9, "kinetic_energy_and_motion": "Ga 69%, Se 30%; stretches Ga–Se"}, {"frequency_cm-1": 281, "symmetry": "B2", "allowed_in": "Raman and infrared", "gruneisen_parameter": 0.82, "slope_cm-1_per_GPa": 3.9, "kinetic_energy_and_motion": "Ga 51%, Se 46%; stretches Ga–Se"}, {"frequency_cm-1": 341, "symmetry": "B2", "allowed_in": "Raman and infrared", "gruneisen_parameter": 1.05, "slope_cm-1_per_GPa": 6.0, "kinetic_energy_and_motion": "P 86%; stretches Ga–P"}, {"frequency_cm-1": 353, "symmetry": "B1", "allowed_in": "Raman and infrared", "gruneisen_parameter": 1.26, "slope_cm-1_per_GPa": 7.5, "kinetic_energy_and_motion": "P 78%, Ga 22%; stretches Ga–P"}, {"frequency_cm-1": 355, "symmetry": "A2", "allowed_in": "Raman", "gruneisen_parameter": 1.13, "slope_cm-1_per_GPa": 6.7, "kinetic_energy_and_motion": "P 76%, Ga 23%; stretches Ga–P"}, {"frequency_cm-1": 356, "symmetry": "A1", "allowed_in": "Raman and infrared", "gruneisen_parameter": 1.04, "slope_cm-1_per_GPa": 6.2, "kinetic_energy_and_motion": "P 90%; stretches Ga–P"}, {"frequency_cm-1": 357, "symmetry": "A1", "allowed_in": "Raman and infrared", "gruneisen_parameter": 1.0, "slope_cm-1_per_GPa": 6.0, "kinetic_energy_and_motion": "P 76%, Ga 24%; stretches Ga–P"}, {"frequency_cm-1": 357, "symmetry": "B1", "allowed_in": "Raman and infrared", "gruneisen_parameter": 1.07, "slope_cm-1_per_GPa": 6.4, "kinetic_energy_and_motion": "P 74%, Ga 26%; stretches Ga–P"}, {"frequency_cm-1": 363, "symmetry": "B2", "allowed_in": "Raman and infrared", "gruneisen_parameter": 1.28, "slope_cm-1_per_GPa": 7.8, "kinetic_energy_and_motion": "P 77%, Ga 21%; stretches Ga–P"}, {"frequency_cm-1": 383, "symmetry": "B2", "allowed_in": "Raman and infrared", "gruneisen_parameter": 0.84, "slope_cm-1_per_GPa": 5.4, "kinetic_energy_and_motion": "P 79%, Ga 21%; stretches Ga–P"}, {"frequency_cm-1": 387, "symmetry": "A1", "allowed_in": "Raman and infrared", "gruneisen_parameter": 1.06, "slope_cm-1_per_GPa": 6.9, "kinetic_energy_and_motion": "P 84%, Ga 16%; stretches Ga–P"}], "bulk_modulus_GPa": 59, "percent_change_of_axes_for_1_percent_of_volume": {"a": 0.3, "b": 0.34, "c": 0.36}}, "structure": {"cell": {"a": 3.86, "b": 11.578, "c": 5.509}, "sites": [["Ga", "1a", 0, 0, 0], ["Ga", "2g", 0, 0.3365, 0.0084], ["Ga", "2h", 0.5, 0.1632, 0.4969], ["P", "1c", 0.5, 0, 0.7516], ["P", "2g", 0, 0.1667, 0.2493], ["Se", "1b", 0, 0.5, 0.2591], ["Se", "2h", 0.5, 0.3412, 0.7306]], "relaxed_in": "r²SCAN", "starting_structure": "a calculated one, made by putting other elements into a structure from the Materials Project or the Crystallography Open Database and relaxing it with the learned potential PET-OMat"}, "ground_state": {"method": "r²SCAN", "program": "dft", "energy_above_hull_meV_per_atom": 6, "magnetic_order": "none"}, "notes_on_the_results": {"notes": ["A separate calculation of its harmonic spectrum, by frozen waves, found no imaginary mode at its own wavevectors.", "The remaining notes are on the crystal's structure and ground state.", "At its size, the gap in r²SCAN is typically 20 to 40% too narrow, by our tests, and can be under half the real one."]}, "run_times": {"this_property": ["r²SCAN relaxation in a fixed cell, 6 runs (11 atoms, 180 k-points): from 13 s (1 step) to 32 s (5 steps) on 16 vCPUs (AMD EPYC), summing to 2.3 min.", "r²SCAN DFPT Γ-point phonons with their ground state, 4 runs (11 atoms): from 51 s (100 k-points) to 3.4 min (378 k-points) on 16 vCPUs (Intel Xeon), summing to 9.6 min.", "Together these used 3.2 vCPU-hours."]}}